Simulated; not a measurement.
{"formula": "Ni2Rh2Ir5", "space_group": "C2/m", "property": "Bader charges", "method": {"name": "r²SCAN, with Bader's analysis of the density", "program": "our DFT code", "known_error": "In our tests on over 100 crystals, our DFT code's and VASP's mean charges of an element differed by 0.01 e in the median, and by about 0.3 e at most, in perchlorates, where our DFT code's match a calculation with all the electrons."}, "notes": ["A Bader charge is not an oxidation state: in a salt it's usually smaller, and in an alloy it also counts how the atoms share the space.", "Our own script averages the atoms' charges, and gives any maximum of the density on a bond between two like atoms of a non-metal or metalloid to those atoms.", "Electrons between the atoms, as in an electride, count as an atom's unless the density has a maximum there.", "The values leave out spin–orbit coupling.", "The remaining notes are on the crystal's structure and ground state.", "r²SCAN can give a metal moments that are too large, or that the real one lacks, and can choose the wrong order."], "values": {"mean_charges_e": {"Ni": 0.29, "Rh": 0.01, "Ir": -0.12}, "mean_basin_volumes_Å3": {"Ni": 10.0, "Rh": 13.6, "Ir": 14.7}}, "structure": {"cell": {"a": 11.33, "b": 3.769, "c": 5.986, "beta": 109.02}, "sites": [["Ni", "4i", 0.4436, 0, 0.6721], ["Rh", "4i", 0.1099, 0, 0.6599], ["Ir", "2a", 0, 0, 0], ["Ir", "4i", 0.2238, 0, 0.33], ["Ir", "4i", 0.3362, 0, 0.0048]], "relaxed_in": "r²SCAN", "starting_structure": "a calculated one from the Alexandria database"}, "ground_state": {"method": "r²SCAN", "program": "our DFT code", "energy_above_hull_meV_per_atom": 51, "magnetic_order": "antiferromagnetic"}, "run_times": {"this_property": ["Our DFT code, r²SCAN single point with Bader charges (18 atoms, 392 k-points, spin-polarised): 2.5 min on 16 vCPUs (Intel Xeon)."]}}